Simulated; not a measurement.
{"formula": "MgCdZn2Te4", "space_group": "I-42m", "property": "large polarons", "method": {"name": "r²SCAN+rVV10, by Fröhlich's model and Feynman's solution of it, from the band masses, the Born charges and the vibrations at Γ, with the response to a field in r²SCAN", "program": "dft", "known_error": "In our tests on six simple semiconductors and halides, the electrons' coupling lay within 20% of the value that follows from measurements in five (listed by Devreese, arXiv:cond-mat/0004497) and was half of it in CuCl (whose measured phonon we took from memory), and holes, edges of d or f bands and compounds of Pb, Bi or Po weren't tested."}, "notes": ["Spin–orbit coupling is left out. Where an edge is made of the levels of Te, other than s levels, it can change that carrier's mass severalfold, and the other values change with the mass.", "Masses are in electron masses, at the polar phonons' energy from each band edge, and α is the Fröhlich coupling. The model leaves out short-range forces, which can trap a carrier whatever its α.", "The remaining notes are on the crystal's structure and ground state.", "The gap in r²SCAN+rVV10 is typically 20 to 30% too narrow, by our tests.", "With spin–orbit coupling a gap in r²SCAN+rVV10 is usually too narrow, so it needn't be nearer the real one than the gap without."], "structure": {"cell": {"a": 6.249, "c": 12.684}, "sites": [["Mg", "2a", 0, 0, 0], ["Cd", "2b", 0, 0, 0.5], ["Zn", "4d", 0, 0.5, 0.25], ["Te", "8i", 0.2469, 0.2469, 0.134]], "relaxed_in": "r²SCAN+rVV10", "starting_structure": "a calculated one from the Alexandria database"}, "values": {"electron_frohlich_coupling": 0.349, "electron_polaron_binding_meV": 8.8, "electron_polaron_mass_m_e": 0.15, "hole_frohlich_coupling": 0.693, "hole_polaron_binding_meV": 18, "hole_polaron_mass_m_e": 0.6, "mean_longitudinal_polar_phonon_meV": 25}, "ground_state": {"method": "r²SCAN+rVV10", "program": "dft", "energy_above_hull_meV_per_atom": 17, "magnetic_order": "none"}, "notes_on_the_results": {"notes": ["ε∞ is 6.91 and ε₀ is 9.57, and 1/ε∞ − 1/ε₀, as a mean over directions, is 0.0403. The longitudinal polar modes that screen most lie between 21 and 35 meV.", "Electrons, at Γ: the conductivity mass is 0.14, and α uses ⟨√m⟩² = 0.14. Summed over the polar modes, α is 0.35, and with a mean phonon of 25 meV the length √(ħ/2mω) is 33.5 Å. The polaron is bound by 8.8 meV, and its mass is 0.15.", "Holes, at Γ: the conductivity mass is 0.52, and α uses ⟨√m⟩² = 0.53, over 2 bands. Summed over the polar modes, α is 0.69, and with a mean phonon of 25 meV the length √(ħ/2mω) is 16.9 Å. The polaron is bound by 17.6 meV, and its mass is 0.60. With the band's anisotropy, the coupling adds to the polaron's mass, to first order, as α = 0.83 would in a round band. By direction and band, the masses run from about 0.11 to 3.5 or more, so one mass stands for them only roughly.", "Each band within 0.12 eV of an edge is calculated out to 0.4 Å⁻¹ from it, and interpolated smoothly between the calculated directions. The conductivity mass is from the carriers' mean squared speed in those bands, by Boltzmann's weights. Their kT is set to two fifths of the phonons' energy, so that a parabolic band's current would be carried at that energy.", "For the coupling and the range of masses, a band is taken as a parabola in each direction, which understates α and the polaron's mass where it flattens further out. Where it doesn't reach the phonons' energy, the parabola is fitted where it comes nearest to that, and is rough. In the coupling, a split-off band counts by its Boltzmann factor at 300 K, or is left out if it's over 0.04 eV away and flat in some direction. A polaron's mass is the conductivity mass times the factor that Feynman's whole solution gives for the ellipsoid that best fits its band."]}, "run_times": {"this_property": ["r²SCAN+rVV10 finite-difference Γ-point phonons with their ground state (8 atoms, 75 k-points): 40 s on 16 vCPUs (AMD EPYC).", "r²SCAN DFPT permittivity and Born charges with their ground state (8 atoms, 75 k-points, 6×6×6 k-mesh for the density and further k-points of its own for the field's response): 36 s on 16 vCPUs (AMD EPYC).", "r²SCAN+rVV10 single point with band energies, 2 runs (8 atoms, 36 k-points): 20 s (bands at 49 k-points) and 90 s (bands at 169 k-points) on 4 vCPUs.", "Together these used 28 vCPU-minutes."]}}